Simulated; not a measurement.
{"formula": "CaY2Pd", "space_group": "Cmcm", "property": "electric field gradients and quadrupole couplings", "method": {"name": "r²SCAN", "program": "our DFT code", "known_error": "In our tests on 74 crystals, none a known magnet or with a U, 83 quadrupole couplings lay typically 10% from the measured ones, but small ones can be far off, and in four salts with nearly degenerate d orbitals Fe's Mössbauer splittings were mostly 1.6 to 3 times too large."}, "notes": ["The gradients are for atoms at rest. Vzz is the tensor's principal value of largest size. A coupling is the size of eQVzz/h, for the isotope's tabulated quadrupole moment Q (Stone, IAEA, INDC(NDS)-0833, 2021).", "The gradient at Pd is what is left of large parts that cancel. In our repeats of gradients over 0.3 × 10²¹ V/m² that passed our other checks, our DFT code's and VASP's sizes differed by over a quarter at 3 of 36 sites of Pd and 12 of 55 of Pt.", "The gradients are those of the magnetic state, whose order, uneven filling of the orbitals or slight distortion can give a site a gradient or an asymmetry that the structure's symmetry forbids. Where it makes a site's atoms differ, the largest is given. An NQR line leaves out the hyperfine field of that order, which would split it.", "The remaining notes are on the crystal's structure and ground state.", "r²SCAN can give a metal moments that are too large, or that the real one lacks, and can choose the wrong order."], "caution": "Some of these results are doubtful; see the notes after them.", "structure": {"cell": {"a": 3.904, "b": 12.59, "c": 9.486}, "sites": [["Ca", "4c", 0, 0.0722, 0.25], ["Y", "8f", 0, 0.3558, 0.0619], ["Pd", "4c", 0, 0.7623, 0.25]], "relaxed_in": "r²SCAN", "starting_structure": "a calculated one from the Alexandria database"}, "values": {"sites": {"Ca": {"Vzz_1e21_V_per_m2": 1.4, "asymmetry": 0.66, "Vzz_axis": "along c", "isotope": "43Ca", "quadrupole_coupling_size_MHz": 1.38, "highest_NQR_line_MHz": 0.283}, "Y": {"Vzz_1e21_V_per_m2": -2.67, "asymmetry": 0.63}, "Pd": {"Vzz_1e21_V_per_m2": 7.97, "asymmetry": 0.19, "isotope": "105Pd", "quadrupole_coupling_size_MHz": 127, "highest_NQR_line_MHz": 37.9}}}, "ground_state": {"method": "r²SCAN", "program": "our DFT code", "energy_above_hull_meV_per_atom": 67, "magnetic_order": "ferromagnetic", "kind_of_order_is_decided_in_this_method": false}, "notes_on_the_results": {"notes": ["At Y and Pd, a coarser mesh of k-points may change the gradient by up to a quarter, or by 0.04 × 10²¹ V/m² where it is small.", "The remaining notes are on the crystal's structure and ground state.", "The magnetic order is undecided, since a rougher run with opposed spins, which are slight within the atomic spheres, ended near or below parallel spins and wasn't followed up."]}, "run_times": {"this_property": ["Our DFT code, r²SCAN single point with electric field gradients, 2 runs (8 atoms, spin-polarised): 3.0 min (1,800 k-points) and 7.9 min (864 k-points) on 16 vCPUs (AMD EPYC)."]}}